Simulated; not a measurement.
{"formula": "YAlTeO6", "space_group": "P-31c", "property": "point defect", "of": {"defect": "Te vacancy"}, "method": {"name": "r²SCAN supercell at one k-point, searched from several starting structures in PBEsol, corrected for its size, and set against HSE06's band edges", "program": "VASP 6.6.1, with our DFT code for the band edges and the permittivity, our DFT code for the search for higher spins, and pydefect 0.10.1 for the correction"}, "notes": ["Charges from +4 to −6 were calculated, in a supercell of 72 atoms whose images lie 9.8 Å apart. There, at one mean-value k-point, away from Γ, VASP relaxed 91 defect structures with PBEsol, and then, with r²SCAN, the best at each charge that the defect held. A relaxation stops, often at its first step in the second functional, once it is predicted to gain under 4 meV more in the first or 8 meV in the second, and that gain is counted. One that runs out of steps may have up to 50 meV left. The size correction (after Kumagai and Oba) uses a static permittivity of 11.0 to 12.0 by axis.", "The remaining notes are on the crystal's structure and ground state.", "The gap in r²SCAN is typically 20 to 30% too narrow, by our tests."], "caution": "Some of these results are doubtful; see the notes after them.", "structure": {"cell": {"a": 5.017, "c": 9.79}, "sites": [["Y", "2b", 0, 0, 0], ["Al", "2c", "1/3", "2/3", 0.25], ["Te", "2d", "2/3", "1/3", 0.25], ["O", "12i", 0.002, 0.3666, 0.1421]], "relaxed_in": "r²SCAN", "starting_structure": "a calculated one from the Alexandria database"}, "values": {"host_band_gap_eV": 5.64, "stable_charges": null, "transition_levels": [{"charges": "+4/+3", "above_valence_band_eV": null, "below_conduction_band_eV": null}, {"charges": "+3/+2", "above_valence_band_eV": 1.37, "below_conduction_band_eV": 4.26}, {"charges": "+2/+1", "above_valence_band_eV": 2.13, "below_conduction_band_eV": 3.5}, {"charges": "+1/0", "above_valence_band_eV": 2.3, "below_conduction_band_eV": 3.34}, {"charges": "0/-1", "above_valence_band_eV": 2.42, "below_conduction_band_eV": 3.22}, {"charges": "-1/-2", "above_valence_band_eV": 3.02, "below_conduction_band_eV": 2.61}, {"charges": "-2/-4", "above_valence_band_eV": null, "below_conduction_band_eV": null}, {"charges": "-4/-5", "above_valence_band_eV": null, "below_conduction_band_eV": null}, {"charges": "-5/-6", "above_valence_band_eV": null, "below_conduction_band_eV": null}], "formation_energy_with_fermi_level_at_valence_band_top_eV": {"+4": null, "+3": 4.81, "+2": 6.18, "+1": 8.31, "0": 10.61, "-1": null, "-2": 16.05, "-4": null, "-5": null, "-6": null}, "formation_energy_with_fermi_level_in_mid_gap_eV": null, "growth_for_these_energies": {"favours_the_defect": "most", "chemical_potentials_from_elements_at_0_K_eV": {"Te": -1.74}, "in_equilibrium_with": ["O₂ gas at 1000 K and 1 bar", "solid Y₂TeO₆ from the Materials Project", "solid Y₃Al₅O₁₂ from the Materials Project"]}, "opposite_growth": {"chemical_potentials_from_elements_at_0_K_eV": {"Te": -0.28}, "in_equilibrium_with": ["solid Y₃Al₅O₁₂ from the Materials Project", "solid Al₂O₃ from the Materials Project", "solid Y₂Te₄O₁₁ from the Materials Project"], "adds_to_formation_energy_eV": 1.46}, "unpaired_electrons": {"+4": 0, "+3": 1, "+2": 2, "+1": 1, "0": 0, "-1": null, "-2": 0, "-4": null, "-5": null, "-6": null}}, "ground_state": {"method": "r²SCAN", "program": "our DFT code", "energy_above_hull_meV_per_atom": 0, "magnetic_order": "none"}, "notes_on_the_results": {"notes": ["Aligned by the mean electrostatic potential, HSE06's valence-band top lies 0.85 eV below r²SCAN's, and its conduction-band bottom 0.34 eV above r²SCAN's, whose gap is 4.44 eV with the supercell's settings. These values leave out spin–orbit coupling, which hardly changes the ground state's gap. Unless it is said below, a deep level stays put while those edges move, so its depth changes by that edge's shift.", "At a charge of −6, its 6 nearest O (at first 1.92 Å away) move about 0.3 Å outwards. At a charge of −5, with one unpaired electron and 86% of the atoms' spin on six O, its 6 nearest O (at first 1.92 Å away) move about 0.25 Å outwards. At a charge of −4, with two unpaired electrons and 87% of the atoms' spin on six O, its 6 nearest O (at first 1.92 Å away) move about 0.25 Å outwards. At a charge of −2, one O atom nearby moves 1.6 Å, into the empty site, and then has 2 O at 1.44 to 1.49 Å. At a charge of −1, with one unpaired electron and 91% of the atoms' spin on three O, one O atom nearby moves 2.4 Å, into the empty site, and then has 2 O at 1.43 to 1.46 Å.", "Where a closed shell's last filled and first empty orbitals lay close in energy and were at least partly localised, our DFT code relaxed it in r²SCAN both without spin and as a triplet. For the charge of +2, where they lay 0.28 eV apart, the triplet was then relaxed in VASP too, and there it lies 0.74 eV lower than the closed shell, and so takes its place. No state with opposed spins and no net moment was sought.", "At a charge of 0, −2 and −4 at least one starting structure didn't settle, or rearranged the whole cell, and is left out. At a charge of −4 or above, the vacancy's holes can bond the anions around it in many ways. So further starting structures brought those anions together, or moved one towards the empty site. The most promising new structures, if any, were also relaxed in r²SCAN, and count where it finds them clearly lower. A still lower one isn't ruled out. At a charge of −6 the correction for the cell's size is 8.6 eV. It takes the charge as a point, and hasn't been tested here at so high a charge, so what rests on that state is less sure than usual.", "This method gives each carrier all of its band edge's move from r²SCAN to HSE06, or none of it, though a carrier may really take a part. Carriers that several atoms near the defect share are given none, which may leave the calculated state too low at a charge of +4, +3, +2, +1, −3, −4 and −5. So the energy at a charge of +4, −3 or −4 turns on that, and isn't settled. That leaves the list of stable charges and the levels (+4/+3), (−2/−4) and (−4/−5) unsettled.", "With the Fermi level at the conduction-band bottom, Al on Te's site and a distant vacancy of Al together seem to cost less, so there this vacancy may turn into such a pair.", "O₂ is taken as no richer than at 1000 K and 1 bar, and all else is at 0 K. With the Fermi level near enough to the conduction-band bottom its energy is below zero, so it would form until it had pushed the Fermi level back.", "The size correction reaches 8.6 eV, so the energy at a charge of −4, −5 and −6 is less sure. By this method, the last hole at a charge of +4 is bound hardly more deeply, if at all, than one that traps itself in the perfect crystal, which gains 0.84 eV with its self-interaction avoided. So it may belong or pass to the host, and that charge may not be stable. By this method, the last electron at a charge of −6 is bound hardly more deeply, if at all, than one that traps itself in the perfect crystal, which gains 1.05 eV with its self-interaction avoided. So it may belong or pass to the host, and that charge may not be stable. The charges +1 and 0 are stable by 0.08 eV at most, which is within this method's error, so they may not all be stable. Its structure at a charge of +4, +3, +2, +1 and 0 isn't described here, and may differ by bonds that are broken or made. Each charge's spin was chosen at a k-point that splits degenerate levels, and in PBEsol unless another came close there or a triplet was run as above, so a higher one may be the true one. Only the nearest neighbours are listed, so longer bonds may be left out. HSE06 often makes so wide a gap too narrow, by a few tenths of an eV or, in the widest, by over 2 eV, so levels may lie further from one edge or both than is given, and one just inside the true gap may be missed. The edges' error also passes into the formation energies of charged states, and of those with a shallow or localised carrier.", "Separate calculations, on this crystal or similar ones, suggest that, at a charge of −3, −4, −5 or −6, the vacancy may have a lower structure than this search found, in which an atom of another element has left its own site for the empty one. So the values that this is estimated to change most aren't given, and others may be off by some tenths of an eV. The other values and notes are for the structures that were found, which may persist behind a barrier that wasn't calculated.", "At one or more charges, the potentials at the distant atoms, on which the correction for the supercell's size is aligned, disagree among themselves. So that correction is unusually uncertain there, and the values that it's likeliest to spoil aren't given.", "At some charges this defect may be lower with a carrier that traps itself beside it, since such a trap wasn't sought at every charge. So the values that this is likeliest to change aren't given, and the others are for the structures that were found."], "on_the_method": {"known_error": "This sort of defect wasn't checked systematically, but donors' levels deeper than 0.1 eV were 0.4 eV from measured ones on average, and anion vacancies' 0.6 eV; formation energies were 0.5 eV off for Schottky and Frenkel pairs, nearly all in halides, and a like calculation of neutral oxygen vacancies was 0.8 eV off."}}, "run_times": {"this_property": ["Our DFT code, r²SCAN single point (18 atoms, 48 k-points): 6 s on 4 vCPUs (Intel Xeon 6975P-C).", "Our DFT code, HSE06 single point with band energies (18 atoms, 32 k-points, bands at 1 k-point): 27 s on 16 vCPUs (AMD EPYC).", "Our DFT code, r²SCAN single point with band energies (18 atoms, 108 k-points, bands at 4 k-points): 12 s on 4 vCPUs (Intel Xeon 6975P-C).", "Our DFT code, r²SCAN DFPT Γ-point phonons, permittivity and Born charges with their ground state (18 atoms, 48 k-points, further k-points of its own for the field's response): 51 s on 4 vCPUs (AMD EPYC 9R45).", "pydefect, finite-size charge corrections, 108 runs: 2 to 4 s each on 4 vCPUs, summing to 4.5 min.", "Our DFT code, r²SCAN relaxation of a supercell's atoms, to compare its spins, 2 runs (71 atoms, 1 k-point): 3.5 min (4 steps) and 9.3 min (spin-polarised, 6 steps) on 4 vCPUs (Intel Xeon).", "Its runs, timed or not, include those on the perfect crystal, and any on an element, but not those behind its hull of competing phases."]}}